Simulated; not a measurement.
{"formula": "Sr2O(SO4)", "space_group": "C2/m", "property": "lattice thermal conductivity", "of": {"temperature_K": 300}, "method": {"name": "harmonic phonons by finite displacements in r²SCAN", "program": "Our DFT code for the forces and phonopy 4.13 for the interpolation, with our own scripts for the force constants and sums", "known_error": "In our tests of r²SCAN, 11 of 136 crystals with a measured structure had an imaginary mode, and in 7 crystals whose lowest mode was at 20i to 73i cm⁻¹, VASP's lay within 9 cm⁻¹ of it."}, "notes": ["Wavevectors q are in the reciprocal axes of the conventional cell.", "The remaining notes are on the crystal's structure and ground state.", "The gap in r²SCAN is typically 20 to 30% too narrow, by our tests."], "caution": "Some of these results are doubtful; see the notes after them.", "structure": {"cell": {"a": 13.262, "b": 5.665, "c": 7.158, "beta": 113.62}, "sites": [["Sr", "4i", 0.0098, 0, 0.2553], ["Sr", "4i", 0.3497, 0, 0.8869], ["S", "4i", 0.3257, 0, 0.3553], ["O", "4g", 0, 0.2486, 0], ["O", "4i", 0.2126, 0, 0.3468], ["O", "4i", 0.4055, 0, 0.5693], ["O", "8j", 0.1593, 0.2858, 0.7534]], "relaxed_in": "r²SCAN", "starting_structure": "a calculated one from the Open Quantum Materials Database"}, "values": {"conductivity_W_per_m_K": null}, "ground_state": {"method": "r²SCAN", "program": "our DFT code", "energy_above_hull_meV_per_atom": 78, "magnetic_order": "none"}, "notes_on_the_results": {"notes": ["No conductivity was calculated, since the Boltzmann equation needs every phonon to be real.", "There are imaginary modes at 5 of the 6 wavevectors that were calculated. The lowest calculated mode is 41i cm⁻¹ at q = (1, 0, 1/2). It has 88% of its kinetic energy on O and 12% on Sr. O moves furthest. So the crystal would distort at 0 K, unless zero-point motion prevents it. Heat can make such a structure stable, which harmonic phonons can't show."]}, "run_times": {"this_property": ["Our DFT code, r²SCAN single point, 31 runs (16 atoms, 48 k-points): 13 to 19 s each on 4 vCPUs (AMD EPYC), summing to 8.9 min.", "Our DFT code, r²SCAN single point, 94 runs (32 atoms, 24 k-points): 7 to 17 s each on 16 vCPUs (AMD EPYC), summing to 19 min.", "Our DFT code, r²SCAN DFPT permittivity and Born charges with their ground state (16 atoms, 48 k-points, further k-points of its own for the field's response): 16 s on 16 vCPUs (AMD EPYC).", "phonopy, phonon spectrum and thermal properties from given force constants (16 atoms): 8 s on 4 vCPUs (AMD EPYC).", "phonopy, phonon density of states from given force constants (16 atoms): 4 s on 4 vCPUs (AMD EPYC).", "Together these used 5.8 vCPU-hours."]}}